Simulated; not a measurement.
{"formula": "Li5La5Si4N12", "space_group": "P-4b2", "property": "point defect", "of": {"defect": "interstitial H"}, "method": {"name": "HSE06 supercell at one k-point, with the atoms held where r²SCAN left them after a search in PBEsol, and corrected for its size", "program": "VASP 6.6.1, with our DFT code for the band gap and the permittivities, and pydefect 0.10.1 for the correction", "known_error": "Hydrogen's levels were 0.09 eV from measured ones on average in eight semiconductors, though in wide gaps it came out deep where a shallow state is also seen."}, "notes": ["Charges from +1 to −1 were calculated, in a supercell of 104 atoms whose images lie 11.2 Å apart. There, at one mean-value k-point, away from Γ, VASP relaxed eleven defect structures with PBEsol, and then, with r²SCAN, the best at each charge that the defect held. A relaxation stops, often at its first step in the second functional, once it is predicted to gain under 4 meV more in the first or 8 meV in the second, and that gain is counted. One that runs out of steps may have up to 50 meV left. The size correction (after Kumagai and Oba) uses a static permittivity of 17.3 to 18.5 by axis.", "Only its likeliest places were calculated, so a lower one may have been missed. Only the nearest neighbours are listed, so longer bonds may be left out.", "The remaining notes are on the crystal's structure and ground state.", "The gap in r²SCAN is typically 20 to 30% too narrow, by our tests."], "caution": "Some of these results are doubtful; see the notes after them.", "structure": {"cell": {"a": 11.043, "c": 5.586}, "sites": [["Li", "2c", 0, 0.5, 0], ["Li", "8i", 0.1153, 0.293, 0.1443], ["La", "2d", 0, 0.5, 0.5], ["La", "8i", 0.1178, 0.8773, 0.2672], ["Si", "8i", 0.1105, 0.7323, 0.7628], ["N", "4g", 0.2128, 0.7128, 0], ["N", "4h", 0.1722, 0.6722, 0.5], ["N", "8i", 0.0301, 0.3325, 0.8051], ["N", "8i", 0.1062, 0.8909, 0.734]], "relaxed_in": "r²SCAN", "starting_structure": "a calculated one from the Materials Project"}, "values": {"host_band_gap_eV": 3.54, "stable_charges": null, "transition_levels": [{"charges": "+1/-1", "above_valence_band_eV": null, "below_conduction_band_eV": null}]}, "ground_state": {"method": "r²SCAN", "program": "our DFT code", "energy_above_hull_meV_per_atom": 0, "magnetic_order": "none"}, "notes_on_the_results": {"notes": ["VASP then ran HSE06 on two of the defect's structures and on the perfect cell, with the atoms held. Those are the states that were stable in r²SCAN or might become so, and the hybrid hasn't tested any other charge. The valence-band top is the perfect cell's highest level, moved by r²SCAN's step from its k-point to the true top, and the gap of 3.5 eV is HSE06's by our DFT code.", "As the Fermi level rises through the gap, the defect's charge seems to go from +1 to −1. (+1/−1) isn't settled: at a charge of 0, the search for a trapped electron found only one that has at most a quarter of its orbital on any one atom, and whose depth this method can't give. Such a carrier can still be a small polaron that one atom shares with its neighbours. By r²SCAN or r²SCAN+rVV10, with the self-interaction taken out, most that we examined had over two thirds of their orbital on seven atoms. Whatever that state's energy, the charges +1 and −1 cross 2.43 eV above the valence-band top and 1.11 eV below the conduction-band bottom, so the donor level is at least that deep. The charge of −1 may not be stable at all, since the state at a charge of 0 may lie lower.", "Counting from the valence-band top, the study from r²SCAN's energies, in the same gap, has (+1/−1) unsettled at 2.39 eV.", "At a charge of +1, it has 1 N at 1.04 Å. At a charge of −1, it has 1 Li at 1.72 Å and 3 La at 2.36 to 2.58 Å.", "Much of the conduction-band bottom lies on La, whose 4f levels r²SCAN misplaces, so the defect's levels are less sure than usual.", "HSE06 often makes so wide a gap too narrow, by a few tenths of an eV or, in the widest, by over 2 eV, so levels may lie further from one edge or both than is given, and one just inside the true gap may be missed."]}, "run_times": {"this_property": ["Our DFT code, r²SCAN single point (52 atoms, 12 k-points): 20 s on 4 vCPUs (Intel Xeon).", "Our DFT code, HSE06 single point with band energies (52 atoms, 12 k-points, bands at 2 k-points): 3.7 min on 32 vCPUs (Intel Xeon).", "Our DFT code, r²SCAN single point with band energies (52 atoms, 32 k-points, bands at 4 k-points): 20 s on 16 vCPUs (Intel Xeon).", "Our DFT code, r²SCAN DFPT Γ-point phonons, permittivity and Born charges with their ground state (52 atoms, 24 k-points, further k-points of its own for the field's response): 1.8 min on 16 vCPUs (AMD EPYC).", "pydefect, finite-size charge corrections, 16 runs: 2 to 4 s each on 4 vCPUs (AMD EPYC), summing to 43 s.", "Its runs, timed or not, include those on the perfect crystal, and the semilocal search for the defect's structures."]}}